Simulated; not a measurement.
{"formula": "La2Si2O7", "space_group": "P-1", "property": "point defect", "of": {"defect": "Gd on La's site", "site": ["La", "2i", 0.2377, 0.7152, 0.3517]}, "method": {"name": "r²SCAN supercell at one k-point, searched from several starting structures in PBEsol, corrected for its size, and set against HSE06's band edges, with the 4f electrons of Gd held in the core, as many as Gd³⁺ has", "program": "VASP 6.6.1, with our DFT code for the band edges and the permittivity, and pydefect 0.10.1 for the correction", "known_error": "This sort of defect wasn't checked systematically, but donors' levels deeper than 0.1 eV were 0.4 eV from measured ones on average, and anion vacancies' 0.6 eV; any level at which the 4f shell of Gd gains or loses an electron is missing, and so is any charge that needs one; formation energies were 0.5 eV off for Schottky and Frenkel pairs, nearly all in halides, and a like calculation of neutral oxygen vacancies was 0.8 eV off."}, "notes": ["An electron that might trap itself beside it wasn't sought. This Gd has no valence electron left to give once the defect's charge is 0, so at +2 the further holes are on the host's atoms. Only the nearest neighbours are listed, so longer bonds may be left out. An element's sites are numbered in the order in which the structure lists them.", "The remaining notes are on the crystal's structure and ground state.", "The gap in r²SCAN is typically 20 to 30% too narrow, by our tests."], "caution": "Some of these results are doubtful; see the notes after them.", "values": {"stable_charges": null, "transition_levels": null}, "structure": {"cell": {"a": 6.82, "b": 6.875, "c": 12.517, "alpha": 82.84, "beta": 88.3, "gamma": 88.88}, "sites": [["La", "2i", 0.0809, 0.3337, 0.1558], ["La", "2i", 0.2377, 0.7152, 0.3517], ["La", "2i", 0.3226, 0.2631, 0.8615], ["La", "2i", 0.3692, 0.8671, 0.6394], ["Si", "2i", 0.1625, 0.8141, 0.0885], ["Si", "2i", 0.1634, 0.1942, 0.4118], ["Si", "2i", 0.2268, 0.3956, 0.6068], ["Si", "2i", 0.4302, 0.7844, 0.8962], ["O", "2i", 0.0037, 0.3266, 0.9517], ["O", "2i", 0.0182, 0.8663, 0.6546], ["O", "2i", 0.0608, 0.9817, 0.1499], ["O", "2i", 0.0766, 0.4155, 0.7086], ["O", "2i", 0.0926, 0.2832, 0.5242], ["O", "2i", 0.2937, 0.6384, 0.8385], ["O", "2i", 0.2974, 0.3521, 0.3363], ["O", "2i", 0.2995, 0.9035, 0.9827], ["O", "2i", 0.3035, 0.5971, 0.5423], ["O", "2i", 0.3085, 0.67, 0.1655], ["O", "2i", 0.3072, 0.0053, 0.447], ["O", "2i", 0.3804, 0.3151, 0.045], ["O", "2i", 0.4026, 0.2505, 0.6531], ["O", "2i", 0.4886, 0.9621, 0.8039]], "relaxed_in": "r²SCAN", "starting_structure": "a measured one from the Crystallography Open Database"}, "ground_state": {"method": "r²SCAN", "program": "our DFT code", "energy_above_hull_meV_per_atom": 0, "magnetic_order": "none"}, "notes_on_the_results": {"notes": ["Charges from +2 to −2 were calculated, in a supercell of 88 atoms whose images lie 9.6 Å apart. There, at one mean-value k-point, away from Γ, VASP relaxed 143 defect structures with PBEsol, and then, with r²SCAN, the best at each charge that the defect held. A relaxation stops, often at its first step in the second functional, once it is predicted to gain under 4 meV more in the first or 8 meV in the second, and that gain is counted. One that runs out of steps may have up to 50 meV left. The size correction (after Kumagai and Oba) uses a static permittivity of 12.8 to 15.3 by axis. Each of three sites of La had its own search through the charges. The numbers here are for the site La2, on which the defect costs least in PBEsol at a charge of 0. Of the four sites that La has, only three were calculated.", "The band edges are HSE06's, by our DFT code, 6.8 eV apart. Aligned by the mean electrostatic potential, HSE06's valence-band top lies 0.76 eV below r²SCAN's, and its conduction-band bottom 0.64 eV above r²SCAN's, whose gap is 5.44 eV with the supercell's settings. Unless it is said below, a deep level stays put while those edges move, so its depth changes by that edge's shift.", "The defect's levels aren't settled, since at a charge of −1 a run didn't finish or didn't settle.", "The study goes on without counting those runs of the defect, so none of the numbers below is settled. As the Fermi level rises through the gap, the defect's charge goes from +2 to +1, then 0, then −2. (+2/+1) isn't settled: it comes out 0.10 eV above the valence-band top and 6.74 eV below the conduction-band bottom, but would move towards the trapped hole's level by as much as that one is too deep. The crossing (+2/0) doesn't depend on that, and lies 0.45 eV above the valence-band top. (+1/0) lies 0.80 eV above the valence-band top and 6.04 eV below the conduction-band bottom: its hole traps itself on a single O (one with 1 Gd, 2 La and 1 Si neighbours). That comes from the closed shell's own orbital, counted from the band edge, which avoids the self-interaction that spreads such a carrier. This level moves with that edge, so HSE06's shift is no part of its depth. This study doesn't try the perfect crystal, which may trap a hole as deeply by itself. (0/−2) lies 6.01 eV above the valence-band top and 0.83 eV below the conduction-band bottom. It takes more than one electron at once (negative U), and there the charge −1 lies 0.11 eV higher.", "At a charge of 0, it has 7 O at 2.32 to 2.67 Å, where La had 7 O at 2.42 to 2.70 Å. At a charge of +2, it has 7 O at 2.23 to 2.65 Å, where La had 7 O at 2.42 to 2.70 Å, and lies 0.3 Å off the site, and one O atom has moved 2.0 Å off its site, and two O have formed a bond of 1.50 Å. At a charge of −2, it has 7 O at 2.19 to 2.59 Å, where La had 7 O at 2.42 to 2.70 Å, and one O atom has moved 1.0 Å off its site. At a charge of +1 the defect has the trapped hole. 63% of its orbital is on one O, with 24% in all on two more O nearby. The first O's bond to Si, of 1.64 Å, lengthens by 0.05 Å, its bond to Gd, of 2.33 Å, lengthens by 0.11 Å, and its 2 bonds to La, of 2.57 to 2.88 Å, lengthen by between 0.09 and 0.51 Å. The O moves 0.38 Å relative to those neighbours.", "Formation energy, not settled: −0.18 eV with the Fermi level in mid-gap (−1.08 eV at the valence-band top and −1.84 eV at the conduction-band bottom), under the conditions of growth that favour the defect most, with chemical potentials, counted from the elements at 0 K, of −2.65 eV for Gd and −2.91 eV for La, in equilibrium with solid Gd₂Si₂O₇ from the Materials Project. Where the energy is below zero, the defect would form until it had moved the Fermi level.", "At a charge of −2 the defect can capture a hole from the valence-band top, which frees 5.90 eV. Its luminescence isn't settled, since its levels aren't, so these numbers are only for information. The atoms then move, by 5.7 amu^½ Å in mass-weighted distance, and give 1.61 eV to phonons, so the emission peaks at 4.29 eV. Of that relaxation, 0.28 eV is the correction for the cell's size, mostly for the ions' polarisation beyond it. The motion and its forces are only those within the cell. By the forces that set off that motion, the phonons' mean energy is 56 meV, and so the Huang–Rhys factor is 29. That makes the band 0.71 eV wide at half its height in the cold, and 0.79 eV at 300 K. The two states' parabolas cross 2.9 eV up, which is the classical barrier to capture without light. Any error in HSE06's gap passes into these energies. This capture is at the level (−1/−2), 5.90 eV above the valence-band top and 0.94 eV below the conduction-band bottom. That isn't among the levels above, since the state at a charge of −1 misses being stable by 0.11 eV where it comes nearest. In that state, with one unpaired electron and 68% of the atoms' spin on three La, it has 7 O at 2.24 to 2.64 Å, where La had 7 O at 2.42 to 2.70 Å.", "At a charge of +2 and −1 at least one starting structure didn't settle, or rearranged the whole cell, and is left out. The 4f electrons of Gd are held in the core, so any band edge, level or trapping that they would bring is left out. Much of the conduction-band bottom lies on La, whose 4f levels r²SCAN misplaces, so the defect's levels are less sure than usual. Not every starting structure settled in the search for a distortion that traps a hole at a charge of 0, so a lower state at a charge of +1 may have been missed.", "The levels on the other sites are only for information, and are from r²SCAN's energies, counted from HSE06's valence-band top. On La3 it costs 0.15 eV more in mid-gap, and has (+1/0) at 1.15 eV; (0/−2) at 5.93 eV. On La1 it costs 0.26 eV more in mid-gap, and has (+1/0) at 1.17 eV; (0/−2) at 5.87 eV, though that isn't settled. On La1 the levels aren't settled, since at a charge of −1 a run didn't finish or didn't settle. So a lower state on another site may have been missed."]}, "run_times": {"this_property": ["Our DFT code, r²SCAN single point (44 atoms, 16 k-points): 25 s on 4 vCPUs (Intel Xeon 6975P-C).", "Our DFT code, HSE06 single point with band energies (44 atoms, 12 k-points, bands at 8 k-points): 15 min on 16 vCPUs (AMD EPYC).", "Our DFT code, r²SCAN single point with band energies (44 atoms, 36 k-points, bands at 4 k-points): 16 s on 16 vCPUs (AMD EPYC).", "Our DFT code, r²SCAN DFPT Γ-point phonons, permittivity and Born charges with their ground state (44 atoms, 16 k-points, further k-points of its own for the field's response): 1.8 min on 16 vCPUs (AMD EPYC).", "pydefect, finite-size charge corrections, 164 runs: 2 to 9 s each on 4 vCPUs, summing to 7.5 min.", "Its runs, timed or not, include those on the perfect crystal, and any on an element, but not those behind its hull of competing phases."]}}